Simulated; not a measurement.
{"formula": "RuGa2", "space_group": "Fddd", "property": "band gap", "method": {"name": "HSE06, without phonons or spin–orbit coupling, but for the values that name the coupling", "program": "dft", "known_error": "In our tests on 13 compounds of Ru, Rh or Os without moments, to which it gave under 2.3 eV, HSE06's gap was always wider than the measured one, by 0.35 eV on average."}, "notes": ["HSE06's band edges were sought on its k-mesh, at points where the ground state's bands lie at or near their edges, and where its own levels pointed to a narrower gap. So a place that symmetry doesn't fix is usually taken from those bands, and is only rough.", "Coordinates of k are in the reciprocal axes of the conventional cell."], "values": {"band_gap_eV": 0.58, "gap_type": "indirect", "valence_top_at": "Γ", "conduction_bottom_at": "near k = (0.67, 0, 0)", "least_direct_gap_eV": 1.5, "least_direct_gap_at": "near k = (0, 0, 0.56)", "band_gap_with_spin_orbit_eV": 0.57}, "measured": ["The measured band gap is 0.36 eV, above 500 K, from the activation of resistivity, on a polycrystal, taken here to be of the form with space group Fddd (Takagiwa et al., Materials Transactions, 2010).", "A measured gap includes the effects of vibrations and of spin–orbit coupling, which usually narrow it, and an optical one is lower again by the exciton's binding. Where the gap is indirect, a value that isn't said to be direct or indirect may be the lowest direct gap.", "Measured: band gap 0.42 eV (thermal gap).", "Measured: band gap 0.42 eV.", "Measured: optical gap 0.85 eV (298 K)."], "structure": {"origin_choice": 2, "cell": {"a": 4.727, "b": 8.186, "c": 8.681}, "sites": [["Ru", "8a", 0.125, 0.125, 0.125], ["Ga", "16f", 0.125, 0.4554, 0.125]], "relaxed_in": "r²SCAN", "starting_structure": "a calculated one from the Materials Project"}, "ground_state": {"method": "r²SCAN", "program": "dft", "energy_above_hull_meV_per_atom": 0, "band_gap_eV": 0.27, "magnetic_order": "none"}, "notes_on_the_results": {"notes": ["The gap with spin–orbit coupling is HSE06's, less the 0.01 eV that the coupling takes from the gap in r²SCAN on this structure."]}, "run_times": {"this_property": ["HSE06 single point with band energies (6 atoms, 180 k-points, bands at 6 k-points): 18 min on 16 vCPUs (Intel Xeon).", "r²SCAN+SOC single point with band energies (6 atoms, 180 k-points, with a search for the band edges): 31 s on 16 vCPUs (AMD EPYC).", "Together these used 4.8 vCPU-hours.", "Of these, the runs added for a study of the band edges with spin–orbit coupling used 8.3 vCPU-minutes."]}}